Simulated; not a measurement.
{"formula": "C8H24N4P4", "space_group": "I4_1/a", "property": "relaxed structure and formation energy", "method": {"name": "r²SCAN+rVV10", "program": "dft", "known_error": "On molecular and organic crystals with hydrogen in our tests, none with a Hubbard U, it put 14 formation energies 0.1 eV per atom below their measured enthalpies, and made volumes 5% too small, on average. Its competing phases and elements may have used any of our builds. Put on one zero, their energies agreed within 0.13 meV per atom in nine of ten, but about one magnetic run in fifty ended in another state."}, "notes": ["A learned potential took the relaxation's first steps, and DFT finished it. No distortion of lower symmetry was looked for, except any that an order of spins or orbitals brings, so the crystal may be unstable against one.", "The hull is built from a list of measured and predicted phases of these elements, in the same method. Most of those were relaxed by a learned potential and then loosely by DFT, which in a few left the potential's cell as it was.", "The formation energy leaves out zero-point energy, which matters with so much hydrogen.", "The cohesive energy is relative to free atoms, and not to free molecules.", "The groups are judged by their atoms' distances, and leave out bonds to metals.", "A label such as C1 counts that element's sites, in the structure's order.", "The formation energy is relative to graphite, H₂ molecules, black P (measured enthalpies usually start from red P or else from white P, which lies higher) and N₂ molecules.", "Our list of phases has no other structure of this formula, so none was compared.", "In a crystal of molecules, the gap in r²SCAN+rVV10 was typically 35 to 45% narrower than by G₀W₀ in our tests."], "values": {"formation_energy_eV_per_atom": -0.266, "energy_above_hull_meV_per_atom": 15, "cohesive_energy_eV_per_atom": 4.04, "band_gap_eV": 4.52, "gap_is_direct": true, "least_direct_gap_eV": 4.52, "density_g_per_cm3": 1.32, "volume_Å3_per_atom": 9.41, "magnetic_order": "none", "covalent_groups_of_non_metals_per_formula_unit": {"C8H24N4P4": 1}, "dimensions_of_bonding": 0, "is_polar": false, "nearest_neighbours_Å": {"C–H": 1.09, "P–N": 1.59}, "neighbours": {"C1 and C2": "3 H at 1.09 Å and 1 P at 1.80 to 1.81 Å", "H1, H2, H3, H4, H5 and H6": "1 C at 1.09 Å", "P": "2 N at 1.59 and 1.60 Å (120° apart) and 2 C at 1.80 and 1.81 Å", "N": "2 P at 1.59 and 1.60 Å (134° apart)"}, "lowest_mixture_of_other_formulas": [{"formula": "CH4", "space_group": "I-43m", "share_of_atoms": 0.688, "formation_energy_eV_per_atom": -0.258, "structure_is_from": "the Materials Project"}, {"formula": "PN2H", "space_group": "P2_12_12_1", "share_of_atoms": 0.2, "formation_energy_eV_per_atom": -0.521, "structure_is_from": "the Materials Project"}, {"formula": "C", "share_of_atoms": 0.062}, {"formula": "P", "share_of_atoms": 0.05}], "energy_above_that_mixture_meV_per_atom": 15}, "structure": {"origin_choice": 2, "cell": {"a": 15.345, "c": 6.392}, "sites": [["C", "16f", 0.0887, 0.0431, 0.2718], ["C", "16f", 0.1173, 0.1019, 0.8561], ["H", "16f", 0.0542, 0.0534, 0.4191], ["H", "16f", 0.0679, 0.4819, 0.7998], ["H", "16f", 0.0971, 0.3575, 0.5106], ["H", "16f", 0.0868, 0.0418, 0.8013], ["H", "16f", 0.1591, 0.437, 0.3725], ["H", "16f", 0.1585, 0.0404, 0.305], ["P", "16f", 0.0662, 0.1332, 0.0993], ["N", "16f", 0.0352, 0.3628, 0.0444]], "relaxed_in": "r²SCAN+rVV10", "before_relaxation": {"source": "a measured one from the Crystallography Open Database", "space_group": "I4_1/a", "origin_choice": 2, "cell": {"a": 15.711, "c": 6.41}, "sites": [["C", "16f", 0.0896, 0.0469, 0.2492], ["C", "16f", 0.114, 0.1147, 0.8447], ["H", "16f", 0.0622, 0.0529, 0.3858], ["H", "16f", 0.0685, 0.4953, 0.8196], ["H", "16f", 0.0884, 0.3532, 0.5026], ["H", "16f", 0.0901, 0.062, 0.7881], ["H", "16f", 0.1421, 0.4256, 0.3861], ["H", "16f", 0.1514, 0.0427, 0.2677], ["P", "16f", 0.0651, 0.1379, 0.0914], ["N", "16f", 0.0342, 0.3592, 0.042]]}}, "measured": ["Measured at 150 K: a = 15.711 Å and c = 6.410 Å (Journal of the American Chemical Society, 2009; COD 4104486). The relaxed volume is 4.9% smaller. In the measured cell, the relaxed fractional coordinates put every atom but H within 0.22 Å of its measured place, and every H within 0.34 Å. A measured place of H is often rough, above all where it was found with X-rays, which hardly see H and put it too near the atom that it is bonded to."], "notes_on_the_results": {"notes": ["Through its 2 C and 2 N, P shares corners with 2 P (P–N–P 134°).", "The strongest bonds, judged by their lengths, form separate C₈H₂₄P₄N₄ groups, and the shortest contact between those is H–H at 2.25 Å. Between atoms other than H it is C–N at 3.52 Å.", "No moments survive from a start with parallel spins.", "The band gap is direct, at Γ."]}, "run_times": {"relaxation_and_ground_state": ["The learned potential PET-MAD, first guess at the structure, which DFT may not use (80 atoms): 38 s on 4 vCPUs (AMD EPYC).", "r²SCAN+rVV10 single point (80 atoms, 12 k-points, spin-polarised): 12 s on 16 vCPUs (AMD EPYC).", "r²SCAN+rVV10 relaxation, 2 runs (80 atoms): 14 s (48 k-points, 2 steps) and 30 s (12 k-points, 10 steps) on 16 vCPUs (AMD EPYC).", "r²SCAN+rVV10 single point with band energies, 2 runs (80 atoms, 24 k-points): 9 s (bands at 3 k-points) and 21 s (bands at 38 k-points) on 16 vCPUs (AMD EPYC).", "Together these used 25 vCPU-minutes."]}}